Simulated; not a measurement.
{"formula": "Ti6IrGe2", "space_group": "P-62m", "property": "Mössbauer parameters", "of": {"nucleus": "193Ir"}, "method": {"name": "r²SCAN", "program": "dft", "known_error": "These runs use the DFT code's usual PAW data, as the ground state did."}, "notes": ["The hyperfine field rests on the calculated magnetic order, leaves out its orbital and dipolar parts, which can be as large, and isn't given as a value. It has hardly been tested at this nucleus, and may be several times off.", "Spin–orbit coupling is left out, which can move the gradients at and beside Ir. In our tests it moved some heavy elements' by next to nothing, and Bi's in Bi₂Se₃ by over half.", "The gradients are those of the magnetic state, whose order, uneven filling of the orbitals or slight distortion can give a site a gradient or an asymmetry that the structure's symmetry forbids.", "The remaining notes are on the crystal's structure and ground state.", "r²SCAN can give a metal moments that are too large, or that the real one lacks, and can choose the wrong order."], "values": {"sites": {"Ir": {"isomer_shift_mm_per_s": 2.97, "quadrupole_splitting_mm_per_s": 7.38, "Vzz_1e21_V_per_m2": 47.9, "asymmetry": 0.0, "Vzz_axis": "along c", "contact_hyperfine_field_T": null}}}, "structure": {"cell": {"a": 7.221, "c": 3.266}, "sites": [["Ti", "3f", 0.4058, 0, 0], ["Ti", "3g", 0.7356, 0, 0.5], ["Ir", "1a", 0, 0, 0], ["Ge", "2d", "1/3", "2/3", 0.5]], "relaxed_in": "r²SCAN", "starting_structure": "a guess, made by putting other elements into a known structure and scaling its cell"}, "ground_state": {"method": "r²SCAN", "program": "dft", "energy_above_hull_meV_per_atom": 67, "magnetic_order": "antiferromagnetic"}, "notes_on_the_results": {"notes": ["The parameters are for atoms at rest. Velocities are for the γ ray of 73 keV. The splitting has the sign of eQVzz, for the ground level's tabulated quadrupole moment Q of +751 mb (Stone, IAEA, INDC(NDS)-0833, 2021).", "At Ir the calculation gives a contact hyperfine field of size 8.4 T.", "By Löwdin's projections in the DFT code, Ir's d orbitals hold 7.94 electrons, and dxy + dx²−y² − (dxz + dyz)/2 − dz² is +0.02, with z along the axis of Vzz. These counts move charge from anions to cations, so they compare only between sites with like neighbours, and to about 0.03 electron. A positive imbalance makes Vzz more positive, but uneven p orbitals, which aren't counted, often outweigh it.", "The isomer shift is against Ir metal, from the density at the nucleus by a straight line that is fitted to the measured shifts of 7 sites. So few sites make the known error itself unsure, and five of them are complex ions, which we calculated in salts of our own choice."]}, "run_times": {"this_property": ["r²SCAN single point with electric field gradients (18 atoms, 672 k-points, spin-polarised): 4.2 min on 16 vCPUs (Intel Xeon).", "r²SCAN single point with electric field gradients on a coarser k-mesh as a check (18 atoms, 300 k-points, spin-polarised): 3.4 min on 16 vCPUs (Intel Xeon).", "r²SCAN single point (18 atoms, 392 k-points, spin-polarised): 2.1 min on 16 vCPUs (AMD EPYC).", "Together these used 2.6 vCPU-hours."]}}